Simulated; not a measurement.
{"step": "Al(C2H5)3* → Al(C2H5)2* + C2H5*", "covered_by": "acac*, 4 in the cell, or 2.5 a nm²", "abbreviations": {"acac": "acetylacetonate, C5H7O2"}, "face": "RuAl(100)", "about": "Part of a network of reactions for the thermal atomic layer deposition of RuAl on itself. The slab was cut from the crystal at rev-vdW-DF2's lattice (a = 2.993 Å), and is 8.8 Å thick, with its lowest 57% of atoms held and Al outermost. In rev-vdW-DF2 it had the lowest surface energy of 8 endings of 5 low-index faces that aren't polar, each in its smallest cell, at chemical potentials midway between those of the film's equilibria with its two neighbouring solids. In rev-vdW-DF2's tests of this slab with Cl, CO and an adatom, a finer k-mesh than the energies' moved an energy of adsorption by up to 0.02 eV (0.9%), a wider cell (where the site was the same) by 0.02 eV (0.9%), and more held layers by 0.02 eV (1.2%), where the percentages are of those energies' mean size.", "method": "Plane-wave PAW DFT in our DFT code. rev-vdW-DF2 made the structures and vibrations, from starts that learned potentials proposed, and r²SCAN+rVV10, optB88-vdW and RPBE are single points on those structures. optB88-vdW is close kin to rev-vdW-DF2, so their agreement shows little. RPBE has no dispersion, so it binds large fragments too weakly, to the slab and to each other. A star marks what is adsorbed. Energies are electronic, with no zero-point energy unless they say so. PET-MAD ran with D3 dispersion. The slab is Al72Ru54, with its lowest 72 atoms held, in a cell of 1.61 nm² by 27.5 Å, with a dipole correction. Its k-mesh is 2×2 shifted for structures and 3×3 for energies, which are extrapolated from a Gaussian smearing of 0.2 eV. Each energy had a search for lower electronic states. rev-vdW-DF2's also tested for a magnet, and the other methods have spin only where it found one. In a bond or a structure the slab's atoms are marked (s) and the layer's (l), and z is from the slab's highest atom under the layer alone. Atoms count as bonded within 1.22 times the sum of their covalent radii plus 0.1 Å, and hollows of different stacking aren't told apart. Wavenumbers are with the slab held still, so by the reduced mass the stretch of a bond to one of its atoms is too low, by up to about half where that atom is much the lighter. The layer is held still too, so the stretch of a heavy atom's bond to one of its light atoms can be several times too low. The layer's copies are spectators, and whatever the equation names is added to them. Every structure has that same count, which stay whole on the slab but are arranged anew, and its energy is taken against the layer alone, as its own search arranged it, which needn't be the lowest way. What is added can squeeze the spectators into the rest of a small cell, which can cost more than on a wide face at this coverage. Only a metal atom that is added, bare or in a complex, may bond to spectators, and not if one of its ligands is their like. Any other bond to one counts as another species, and so as another step. Whether such a layer would form, or last at a process's temperature, isn't tested here. Each reactant and product is at its lowest found, in a cell of its own with the whole layer. But Al(C2H5)3* was sought by landing the free molecule, so a lower form may lie behind a barrier. A path may pass through such a form, and the values still count from the given one.", "the_layer_alone_in_rev-vdW-DF2": {"copies_by_their_bonds": {"O to 1 Al (×2)": 3, "C to 1 Al; O to 1 Al (×2)": 1}}, "search": "The learned potential PET-MAD began 18 scans and 40 guesses with the bonds half made, tried tops in 64 further arrangements of the spectators, and refined the lowest. DFT tried 3 of its lowest paths, and a lower one may exist. Moves between sites, of the spectators too, are taken to be faster than the step.", "known_errors": ["Against 15 barriers of small molecules on Ru, Rh, Ir and NiAl, derived from measurements (three are those of functionals that match molecular beams, one of them RPBE), the mean absolute error was 0.41 eV (46% of the mean size) in rev-vdW-DF2, 0.50 (55%) in r²SCAN+rVV10, 0.35 (39%) in optB88-vdW and 0.16 (18%) in RPBE. On average rev-vdW-DF2 put the 7 from the gas 0.56 eV (77%) too low, the 5 splittings on the surface 0.29 eV (31%) too low and the 3 recombinations 0.28 eV (22%) too high. In rev-vdW-DF2, 29 differences between them of over 0.2 eV (0.87 on average) were 58% off, and 86% had the right sign. So rev-vdW-DF2 missed our pass mark (0.2 eV and 25%, with differences under 50% off and 85% right in sign). RPBE met it. Trends between faces are barely tested. No measured case had a halogen, a precursor or a large ligand, or was on Mo or a silicide.", "In all 26 whole reactions that were checked against tabulated enthalpies (of metal halides, carbonyls and RuO₄), all four methods put the way from the gaseous precursor to the film too far uphill, by a mean 1.6 to 1.9 eV a molecule (47% to 57% of the mean size). Their spread doesn't show this error, and how it's shared among the steps is unknown.", "That check is of clean faces. Among spectators only two values were checked, water's binding among O on Ru and CO's barrier to burning among O on Rh (with 0.44 of a layer, against the measured 0.5), and the mean absolute error was 0.18 eV (20% of the mean size) in rev-vdW-DF2, 0.33 (37%) in r²SCAN+rVV10, 0.18 (21%) in optB88-vdW and 0.27 (30%) in RPBE. These are too few for a pass.", "A lower arrangement may exist. A fragment that is no step's reactant has seldom had such a start.", "Of 161 random states and tops on covered faces, a search twice as long from another seed found one lower by over 0.1 eV for 29 (18%), by 1.12 eV at most, and only a higher one for 25. It found one for 1 of the 2 that had none.", "In 14 random cases with no spin in the narrower cells, VASP's r²SCAN+rVV10 gave the saddles' heights over their two ends within 0.008 eV of this program's on average (1.0% of their mean size), and 0.04 eV at worst."], "outcome": "The top is a saddle that was converged on DFT's forces, with a negative curvature along its mode. DFT relaxations from its two sides gave the structures before and after it. Those could stop at 0.05 eV/Å, so either may be a shelf and no true minimum.", "top_above_the_reactants_eV": {"covered": {"rev-vdW-DF2": 1.17, "r²SCAN+rVV10": 1.3, "optB88-vdW": 1.13, "RPBE": 1.18, "range": "0.17 eV, 14% of their mean size (0.17 eV without RPBE)"}, "clean": {"rev-vdW-DF2": 0.79, "r²SCAN+rVV10": 0.95, "optB88-vdW": 0.74, "RPBE": 0.7}}, "top_above_the_free_molecule_eV": {"covered": {"rev-vdW-DF2": 0.0, "r²SCAN+rVV10": -0.16, "optB88-vdW": -0.22, "RPBE": 2.68, "range": "2.90 eV, 379% of their mean size (0.22 eV without RPBE)", "signs": "differ, but only by RPBE's"}, "clean": {"rev-vdW-DF2": -0.9, "r²SCAN+rVV10": -0.94, "optB88-vdW": -0.95, "RPBE": 0.4}}, "rise_of_the_top_from_the_clean_face_eV": {"rev-vdW-DF2": 0.89, "r²SCAN+rVV10": 0.78, "optB88-vdW": 0.73, "RPBE": 2.27, "range": "1.54 eV, 132% of their mean size (0.16 eV without RPBE)", "signs": "agree"}, "entrance": "PET-MAD pressed the molecule through the layer onto the slab and lifted it off in several ways, and DFT relaxed only the highest point of the lowest one or two, with the height of its centre held and springs that keep its bonds from stretching far, which can raise it. A point whose layer then moved by over 0.8 Å is passed over, so the easiest way in may be lower. It lay 6.5 Å from the slab, and at 0.23 eV against the free molecule in rev-vdW-DF2. It was still 1.1 Å above the layer there, so that energy probably comes from bending the molecule or rearranging the layer, which weren't told apart. It may be a real cost of getting ready to bind, or may be the search's. The layer moved by up to 0.5 Å in that relaxation, so a point further in may lie higher.", "rates": {"about": "By transition-state theory, at kT/h over the highest in free energy of the top and the two sides, with no tunnelling, diffusion or count of equivalent paths. Where two fragments meet, a constant is per site, and is to be multiplied by both coverages. The adsorbate's atoms vibrate harmonically on a rigid slab, with imaginary modes and those under 50 cm⁻¹ raised to that, which understates the entropy of what is loosely bound. They leave out the layer's own vibrations and the entropy of its arrangements. The products apart have no energy here, so no rise to them is counted.", "°C": [200, 300, 400], "forward": {"rev-vdW-DF2_zero_point_change_to_the_top_eV": -0.03, "rev-vdW-DF2_prefactor_over_the_top_at_300_°C_per_s": "8.5e+12", "log10_rate_constant_per_s": {"rev-vdW-DF2": [0.8, 2.9, 4.5], "r²SCAN+rVV10": [-0.6, 1.8, 3.5], "optB88-vdW": [1.2, 3.3, 4.7], "RPBE": [0.6, 2.8, 4.3], "range": [1.8, 1.5, 1.2], "range_without_RPBE": [1.8, 1.5, 1.2]}}, "from_the_gas": {"about": "Of an ideal gas that is trapped at every collision, and then either leaves or takes this step, on 15 sites a nm². It assumes a free way to where the path begins, which may be a ready hole in the layer, so the real chance may be orders of magnitude lower.", "collisions_per_site_and_s_at_10_Pa": [7600.0, 6900.0, 6300.0], "log10_chance_per_collision_if_the_way_in_is_free": {"rev-vdW-DF2": [-8.6, -8.5, -8.3], "r²SCAN+rVV10": [-6.9, -7.0, -7.1], "optB88-vdW": [-6.3, -6.6, -6.7], "RPBE": [-37.2, -32.0, -28.4], "range": [30.9, 25.4, 21.7], "range_without_RPBE": [2.3, 1.9, 1.6]}}}, "in_rev-vdW-DF2": {"apart": {"Al(C2H5)3*": "Al to 4 Al and 1 Ru; C to 1 Al"}, "along_the_path": {"before": {"eV_against_the_top_on_the_structures_mesh": -1.17, "parting_Al1–C16_Å": 2.07, "bonded": "Al to 4 Al and 1 Ru; C to 1 Al"}, "top": {"eV_against_the_top_on_the_structures_mesh": 0.0, "parting_Al1–C16_Å": 3.98, "bonded": "Al to 4 Al and 1 Ru; C to 1 Al; C to 2 Al"}, "after": {"eV_against_the_top_on_the_structures_mesh": -0.77, "parting_Al1–C16_Å": 4.88, "bonded": "Al to 4 Al and 1 Ru; C to 1 Al (×2)"}}, "at_the_top": {"bonds_to_the_slab_Å": {"Al1–Ru(s)": [2.45], "Al1–Al(s)": [2.54, 2.76, 3.0, 3.09], "C9–Al(s)": [2.3], "C16–Al(s)": [2.21, 2.41]}, "own_bonds_Å": {"Al1–C2": 1.99, "C2–C5": 1.53, "Al1–C9": 2.12, "C9–C12": 1.54, "C16–C19": 1.53}, "bader_charge_e": -0.44, "bader_charges_e": {"Al1": 1.95, "C2": -0.65, "C5": 0.03, "C9": -0.82, "C12": 0.01, "C16": -0.7, "C19": 0.01}, "work_function_eV": {"the_layer_alone": 2.97, "with_it": 2.9}, "wavenumbers_cm-1": "168i 86 89 120 131 144 151 152 169 195 201 206 232 237 248 281 290 340 357 445 477 528 560 589 881 890 898 906 936 949 986 993 997 1133 1146 1163 1174 1209 1233 1332 1356 1359 1373 1378 1384 1418 1437 1442 1447 1451 1452 2834 2862 2868 2894 2896 2904 2907 2914 2952 2954 2970 2996 3000 3001 3022", "to_the_nearest_spectators_Å": ["H17–H(l) 1.80", "H3–H(l) 1.98", "H13–H(l) 2.12"], "structure_Å": "Al1 0.00 0.00 1.49; C2 -0.85 -0.98 3.00; H3 -0.68 -2.05 2.78; H4 -1.94 -0.85 2.86; C5 -0.49 -0.64 4.45; H6 -1.01 -1.28 5.17; H7 -0.75 0.40 4.70; H8 0.59 -0.75 4.65; C9 0.13 1.97 2.27; H10 0.73 2.86 2.01; H11 0.77 1.53 3.07; C12 -1.23 2.40 2.85; H13 -1.18 2.60 3.94; H14 -2.03 1.67 2.68; H15 -1.57 3.33 2.37; C16 3.67 -1.51 1.83; H17 4.59 -0.94 2.04; H18 3.91 -2.57 2.08; C19 2.59 -1.10 2.83; H20 2.32 -0.03 2.72; H21 2.90 -1.21 3.88; H22 1.68 -1.70 2.69; Ru(s) 0.21 -0.31 -0.93; Al(s) 0.16 -2.59 -0.18; Al(s) 0.18 2.03 -0.03; Al(s) -2.14 -0.36 -0.22; Al(s) 2.54 -0.47 -0.02; Al(s) 4.30 -2.37 -0.11; H(l) 5.62 0.28 2.88; H(l) 0.49 -3.44 3.56; H(l) -0.12 4.33 4.53"}}, "notes": ["Some of the clean face's values are from a cell of another width.", "In RPBE the reactant lies above the free molecule at this structure, so barriers and rates from that state mean little there."], "run_times": ["a search for a fragment's layers with the learned potential PET-MAD (266 atoms): 10,473 s on 16 vCPUs (AMD EPYC).", "anneals by molecular dynamics, and relaxations with a learned potential, and not DFT (182 atoms): 135 s on one shared H100.", "relaxations with a learned potential, and not DFT (182 atoms): 2 s on one shared H100.", "rev-vdW-DF2 relaxation of a slab in our DFT code, 4 runs (182 atoms): 1,372 to 1,521 s each on 16 vCPUs (AMD EPYC).", "rev-vdW-DF2 single point on a slab in our DFT code, with a search for lower electronic states, 3 runs (182 atoms): 48 to 1,594 s each on 16 vCPUs (AMD EPYC, Intel Xeon).", "a search for a fragment's poses with the learned potential PET-MAD (148 atoms): 2,093 s on 16 vCPUs (AMD EPYC).", "a search for a step's saddles with the learned potential PET-MAD, 2 runs (148 to 204 atoms): 2,459 to 5,723 s each on 16 vCPUs (AMD EPYC).", "a search for a fragment's poses among spectators with the learned potential PET-MAD (204 atoms): 3,826 s on 16 vCPUs (Intel Xeon).", "rev-vdW-DF2 search for a saddle and its ends in our DFT code, with the learned potential PET-MAD choosing the steps (204 atoms): 2,071 s on 16 vCPUs (AMD EPYC).", "r²SCAN+rVV10 single point on a slab in our DFT code, with a search for lower electronic states (182 atoms): 230 s on 16 vCPUs (AMD EPYC).", "optB88-vdW single point on a slab in our DFT code, with a search for lower electronic states (182 atoms): 203 s on 16 vCPUs (Intel Xeon).", "RPBE single point on a slab in our DFT code, with a search for lower electronic states (182 atoms): 90 s on 16 vCPUs (AMD EPYC).", "rev-vdW-DF2 single point on a slab in our DFT code, with a search for lower electronic states (204 atoms): 175 s on 32 vCPUs (AMD EPYC).", "r²SCAN+rVV10 single point on a slab in our DFT code, with a search for lower electronic states (204 atoms): 569 s on 32 vCPUs (Intel Xeon).", "optB88-vdW single point on a slab in our DFT code, with a search for lower electronic states (204 atoms): 74 s on 32 vCPUs (AMD EPYC).", "RPBE single point on a slab in our DFT code, with a search for lower electronic states (204 atoms): 163 s on 32 vCPUs (Intel Xeon).", "rev-vdW-DF2 force constants of an adsorbate by finite differences in our DFT code, 4 runs (204 atoms): 1,202 to 2,154 s each on 16 vCPUs (AMD EPYC, Intel Xeon)."]}